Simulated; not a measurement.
{"step": "HCN* → CH* + N*", "face": "RuAl(100)", "about": "Part of a network of reactions for the thermal atomic layer deposition of RuAl on itself. The slab was cut from the crystal at rev-vdW-DF2's lattice (a = 2.993 Å), and is 8.8 Å thick, with its lowest 57% of atoms held and Al outermost. In rev-vdW-DF2 it had the lowest surface energy of 8 endings of 5 low-index faces that aren't polar, each in its smallest cell, at chemical potentials midway between those of the film's equilibria with its two neighbouring solids. In rev-vdW-DF2's tests of this slab with Cl, CO and an adatom, a finer k-mesh than the energies' moved an energy of adsorption by up to 0.02 eV (0.9%), a wider cell (where the site was the same) by 0.02 eV (0.9%), and more held layers by 0.02 eV (1.2%), where the percentages are of those energies' mean size.", "method": "Plane-wave PAW DFT in our DFT code. rev-vdW-DF2 made the structures and vibrations, from starts that learned potentials proposed, and r²SCAN+rVV10, optB88-vdW and RPBE are single points on those structures. optB88-vdW is close kin to rev-vdW-DF2, so their agreement shows little, and RPBE has no dispersion, so it binds large fragments too weakly. A star marks what is adsorbed. Each fragment is alone in its cell on a clean face, where a film that grows is crowded and rough. Energies are electronic, with no zero-point energy unless they say so. The slab is Al48Ru36, with its lowest 48 atoms held, in a cell of 1.07 nm² by 25 Å, with a dipole correction. Its k-mesh is 2×2 shifted for structures and 3×3 for energies, which are extrapolated from a Gaussian smearing of 0.2 eV. Each energy had a search for lower electronic states. rev-vdW-DF2's also tested for a magnet, and the other methods have spin only where it found one. Wavenumbers are with the slab held still, so by the reduced mass the stretch of a bond to one of its atoms is too low, by up to about half where that atom is much the lighter. Reactants and products are each at their lowest found, and apart, from runs that aren't among those timed here. Free molecules and solids were relaxed in rev-vdW-DF2 too, in cells and meshes of their own, and each method has one cutoff for them and the slab. Atoms count as bonded within 1.22 times the sum of their covalent radii plus 0.1 Å, and hollows of different stacking aren't told apart.", "search": "The learned potential PET-MAD began 18 scans and 40 guesses with the bonds half made, and refined the lowest, which it also tried at 24 other places. Another learned potential climbed from 32 copies of the lowest tops. DFT tried 3 of the lowest paths, and a lower one may exist. Moves between sites and conformers are taken to be faster than the step. One calculator jumped between all these structures, which is the likely cause of any warning on its trajectory's energy.", "known_errors": ["Against 15 barriers of small molecules on Ru, Rh, Ir and NiAl, derived from measurements (three are those of functionals that match molecular beams, one of them RPBE), the mean absolute error was 0.41 eV (46% of the mean size) in rev-vdW-DF2, 0.50 (55%) in r²SCAN+rVV10, 0.35 (39%) in optB88-vdW and 0.16 (18%) in RPBE. On average rev-vdW-DF2 put the 7 from the gas 0.56 eV (77%) too low, the 5 splittings on the surface 0.29 eV (31%) too low and the 3 recombinations 0.28 eV (22%) too high. In rev-vdW-DF2, 29 differences between them of over 0.2 eV (0.87 on average) were 58% off, and 86% had the right sign. So rev-vdW-DF2 missed our pass mark (0.2 eV and 25%, with differences under 50% off and 85% right in sign). RPBE met it. Trends between faces are barely tested. No measured case had a halogen, a precursor or a large ligand, or was on Mo or a silicide.", "A random 162 steps were searched again on PET-MAD alone, about three times as hard and from another seed. In rev-vdW-DF2 its top was over 0.1 eV lower (about 14% of a typical barrier) in 24, and that much higher in 11. Only 10 of the lower ones were converged saddles that lead to the products, and those were at most 0.5 eV lower.", "As a test of the program alone, VASP made r²SCAN+rVV10 single points on the same structures for 1099 steps of smaller fragments without spin. Its barriers differed from our DFT code's by a mean 0.004 eV (0.6% of their mean size), and by at most 0.03."], "outcome": "The top is a saddle that was converged on DFT's forces, with a negative curvature along its mode. DFT relaxations from its two sides gave the structures before and after it. Those could stop at 0.05 eV/Å, so either may be a shelf and no true minimum.", "top_above_the_reactants_eV": {"rev-vdW-DF2": 1.62, "r²SCAN+rVV10": 1.76, "optB88-vdW": 1.55, "RPBE": 1.7, "range": "0.21 eV, 13% of their mean size (0.21 eV without RPBE)"}, "top_above_the_free_molecule_eV": {"rev-vdW-DF2": 0.08, "r²SCAN+rVV10": 0.11, "optB88-vdW": 0.05, "RPBE": 0.9, "range": "0.85 eV, 298% of their mean size (0.06 eV without RPBE)", "signs": "agree"}, "reaction_energy_eV": {"rev-vdW-DF2": 0.37, "r²SCAN+rVV10": 0.54, "optB88-vdW": 0.32, "RPBE": 0.23, "range": "0.31 eV, 85% of their mean size (0.22 eV without RPBE)", "signs": "agree"}, "rates": {"about": "By transition-state theory, at kT/h over the highest in free energy of the top and the two sides, with no tunnelling, diffusion or count of equivalent paths. Where two fragments meet, a constant is per site, and is to be multiplied by both coverages. The adsorbate's atoms vibrate harmonically on a rigid slab, with imaginary modes and those under 50 cm⁻¹ raised to that, which understates the entropy of what is loosely bound.", "°C": [200, 300, 400], "forward": {"rev-vdW-DF2_zero_point_change_to_the_top_eV": -0.09, "rev-vdW-DF2_prefactor_over_the_top_at_300_°C_per_s": "1.7e+13", "log10_rate_constant_per_s": {"rev-vdW-DF2": [-3.2, -0.2, 1.9], "r²SCAN+rVV10": [-4.6, -1.4, 0.8], "optB88-vdW": [-2.5, 0.3, 2.3], "RPBE": [-4.0, -0.9, 1.3], "range": [2.1, 1.7, 1.5], "range_without_RPBE": [2.1, 1.7, 1.5]}}, "backward": {"rev-vdW-DF2_zero_point_change_to_the_top_eV": 0.02, "rev-vdW-DF2_prefactor_over_the_top_at_300_°C_per_s": "4.2e+12", "log10_rate_constant_per_s": {"rev-vdW-DF2": [-0.9, 1.5, 3.1], "r²SCAN+rVV10": [-0.6, 1.7, 3.3], "optB88-vdW": [-0.7, 1.6, 3.2], "RPBE": [-3.3, -0.5, 1.4], "range": [2.7, 2.2, 1.9], "range_without_RPBE": [0.3, 0.2, 0.2]}}, "from_the_gas": {"about": "Of an ideal gas that is trapped at every collision, and then either leaves or takes this step, on 15 sites a nm².", "collisions_per_site_and_s_at_10_Pa": [16000.0, 14000.0, 13000.0], "log10_chance_per_collision": {"rev-vdW-DF2": [-4.6, -4.4, -4.3], "r²SCAN+rVV10": [-4.9, -4.7, -4.5], "optB88-vdW": [-4.3, -4.2, -4.1], "RPBE": [-13.3, -11.6, -10.4], "range": [9.0, 7.4, 6.3], "range_without_RPBE": [0.6, 0.5, 0.4]}}}, "in_rev-vdW-DF2": {"apart": {"HCN*": "C to 2 Al and 1 Ru; H to 1 Al; N to 2 Al and 1 Ru", "CH*": "C to 4 Al and 1 Ru", "N*": "N to 4 Al and 1 Ru"}, "along_the_path": {"before": {"eV_against_the_top_on_the_structures_mesh": -1.63, "parting_C1–N3_Å": 1.37, "bonded": "C to 2 Al and 1 Ru; H to 1 Al; N to 2 Al and 1 Ru"}, "top": {"eV_against_the_top_on_the_structures_mesh": 0.0, "parting_C1–N3_Å": 2.03, "bonded": "C to 2 Al and 1 Ru; N to 2 Al and 1 Ru"}, "after": {"eV_against_the_top_on_the_structures_mesh": -0.42, "parting_C1–N3_Å": 2.67, "bonded": "C to 2 Al and 1 Ru; N to 2 Al and 2 Ru"}}, "at_the_top": {"bonds_to_the_slab_Å": {"C1–Al(s)": [1.96, 1.96], "C1–Ru(s)": [2.27], "N3–Al(s)": [1.83, 1.83], "N3–Ru(s)": [2.17]}, "own_bonds_Å": {"C1–H2": 1.1}, "bader_charge_e": -2.91, "bader_charges_e": {"C1": -1.38, "H2": 0.08, "N3": -1.61}, "work_function_eV": {"clean": 3.36, "with_it": 3.57}, "d_band_centre_of_the_bonded_atoms_when_clean_eV": -1.24, "largest_move_of_a_slab_atom_Å": 0.25, "wavenumbers_cm-1": "443i 298 324 391 429 603 703 771 3005", "structure_Å": "C1 0.00 0.00 0.99; H2 0.18 0.28 2.04; N3 1.11 1.67 0.72; Ru(s) 0.47 0.71 -1.12; Al(s) 0.94 -1.49 0.13; Al(s) -1.74 0.30 0.13; Al(s) -0.09 2.93 0.15; Al(s) 2.74 1.05 0.15"}}, "notes": ["No barrier was sought between the gas and its adsorbed state."], "run_times": ["a search for a fragment's poses with the learned potential PET-MAD (87 atoms): 186 s on 16 vCPUs (AMD EPYC).", "a search for a step's saddles with the learned potential PET-MAD (87 atoms): 608 s on 16 vCPUs (AMD EPYC).", "rev-vdW-DF2 search for a saddle and its ends in our DFT code, with the learned potential PET-MAD choosing the steps, 2 runs (87 atoms): 411 to 578 s each on 16 vCPUs (AMD EPYC).", "rev-vdW-DF2 relaxation of a slab in our DFT code (84 atoms): 28 s on 16 vCPUs (AMD EPYC).", "rev-vdW-DF2 single point on a slab in our DFT code, with a search for lower electronic states, 3 runs (84 to 87 atoms): 19 to 308 s each on 16 vCPUs (AMD EPYC).", "r²SCAN+rVV10 single point on a slab in our DFT code, with a search for lower electronic states, 2 runs (84 to 87 atoms): 89 to 146 s each on 16 vCPUs (AMD EPYC).", "optB88-vdW single point on a slab in our DFT code, with a search for lower electronic states, 2 runs (84 to 87 atoms): 42 to 65 s each on 16 vCPUs (AMD EPYC).", "RPBE single point on a slab in our DFT code, with a search for lower electronic states, 2 runs (84 to 87 atoms): 21 to 42 s each on 16 vCPUs (AMD EPYC).", "searches for saddles and their ends with a learned potential, and not DFT (87 atoms): 21 s on one shared H100.", "rev-vdW-DF2 force constants of an adsorbate by finite differences in our DFT code (87 atoms): 305 s on 16 vCPUs (AMD EPYC)."]}